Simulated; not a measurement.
{"formula": "InAlAs2", "space_group": "R3m", "property": "a calculation that gave no result", "of": {"calculation": "a search for hops corrected by DFT", "settings": {"ion": "As", "by": "interstitial", "charge": 0, "directions": 1}}, "method": {"name": "a search for hops corrected by DFT, for the crystal as relaxed in r²SCAN+rVV10", "program": "UPET 0.3.1, and the DFT code"}, "caution": "The crystal's structure or ground state is in some doubt; see the notes after the results.", "structure": {"cell": {"a": 4.149, "c": 20.368}, "sites": [["In", "3a", 0, 0, 0], ["Al", "3a", 0, 0, 0.4989], ["As", "3a", 0, 0, 0.1293], ["As", "3a", 0, 0, 0.6186]], "relaxed_in": "r²SCAN+rVV10", "starting_structure": "a guess, made by putting other elements into another crystal's structure, and relaxing or resizing it with learned potentials"}, "ground_state": {"method": "r²SCAN+rVV10", "program": "dft", "energy_above_hull_meV_per_atom": 25, "magnetic_order": "none"}, "notes_on_the_results": {"notes": ["No barrier is given for interstitial As in a neutral cell, since DFT didn't settle the saddle in 10 steps from the learned potential's structure. The search ran in the learned potential PET-MAD, in a supercell of 64 atoms that repeats every 11.7 Å, with the crystal's lattice held. The supercell is neutral, but its interstitial may pass charge to the crystal's bands, and a real one may be charged. As the potential relaxes it in this supercell, without DFT, the interstitial can rest in several forms. Form A is a pair of As atoms 2.38 Å apart that share one As1 site. Form B, which is 0.27 eV higher, is at (0.07, 0.41, 0.51), with 1 Al at 2.32 Å and 2 As at 2.37 to 2.59 Å. Form C, which is 0.28 eV higher, is a pair of As atoms 2.39 Å apart that share one As1 site. Form D, which is 0.47 eV higher, is at (0.07, 0.15, 0.43), with 1 Al at 2.30 Å and 2 As at 2.49 Å. In r²SCAN+rVV10, form A is the lowest, and form D is 0.19 eV higher. As DFT relaxed form D, an atom moved 1.1 Å, so its energy may be another form's. Energies are counted from the interstitial's lowest form, and the potential's values, in the same supercell, are in brackets. Those values, all of the potential's other figures below and the lengths of the hops come from structures that the potential relaxed and DFT didn't. The interstitial's hops calculated in r²SCAN+rVV10 are one from form A to form D, in which 2 atoms move together, by 1.90 and 1.28 Å, with its saddle at 1.29 eV (0.54); one from form A to form A, of 1.82 Å along a, at 1.54 eV (0.43). DFT's steps broke off before they had settled the saddle at 1.54 eV and the saddle at 1.29 eV, so each of those energies is only the last step's, and is no result. The potential's own energies, on structures that it relaxed and DFT didn't, give 0.54 eV in this supercell. DFT has no energy for the saddle that limits the path, so none of its figures counts as a value. For such a defect a potential can be much farther from DFT than for a simple ion in a salt. In the supercell the potential has 0.54 eV for the saddle that limits its own easiest path, and on the same structures, with no atom moved, a second potential, PET-OMat, has 0.48 eV.", "The remaining notes are on the crystal's structure and ground state.", "The crystal lies 25 meV per atom above another structure of this formula, one from Alexandria in space group I-42d.", "At its size, the gap in r²SCAN+rVV10 is typically 20 to 40% too narrow, by our tests, and can be under half the real one."]}, "run_times": {"this_calculation": ["The learned potential PET-MAD, relaxations and nudged elastic bands for an interstitial's hops, then single points of the smaller cell in PET-OMat (65 atoms, at least 28 paths, minima and saddles relaxed again with 257 atoms): 2.2 h on 16 vCPUs (AMD EPYC).", "The learned potential PET-MAD, finite-difference Hessian to precondition DFT's steps, 4 runs (65 atoms): 33 to 36 s each on 4 vCPUs (Intel Xeon), summing to 2.4 min.", "r²SCAN+rVV10 single point, 32 runs (65 atoms, 1 k-point, spin-polarised): 18 to 37 s each on 16 vCPUs (AMD EPYC), summing to 12 min.", "Together these used 38 vCPU-hours."]}}